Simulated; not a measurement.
{"formula": "LaFeGe2", "space_group": "Cmmm", "property": "plasma frequency and Fermi velocity", "method": {"name": "r²SCAN", "program": "The DFT code and BoltzTraP2 26.3.1", "known_error": "In our tests on 28 metals, its plasma frequencies missed the measured ones by 13% in the median and were mostly too high, most of all in the magnets Fe and FeSn, at 1.7 and 2.6 times the measured."}, "notes": ["BoltzTraP2 interpolated the bands from 540 irreducible k-points. The sums over the Fermi surface are at 300 K, without spin–orbit coupling. The plasma frequency is Drude's, unscreened. All electrons are taken to have one mean free path λ, which isn't calculated. Correlations that make electrons heavier are left out.", "These are the figures of the magnetic order that is given, and can change much with that order.", "The remaining notes are on the crystal's structure and ground state.", "r²SCAN puts the magnetic metals Cr, Fe and Co too low in energy beside many of their compounds, so one that has been made can seem unstable, most of all where that element is among its competing phases.", "r²SCAN can give a metal moments that are too large, or that the real one lacks, and can choose the wrong order."], "structure": {"cell": {"a": 4.267, "b": 17.389, "c": 4.369}, "sites": [["La", "4i", 0, 0.3537, 0], ["Fe", "4j", 0, 0.0708, 0.5], ["Ge", "2a", 0, 0, 0], ["Ge", "2c", 0.5, 0, 0.5], ["Ge", "4j", 0, 0.2075, 0.5]], "relaxed_in": "r²SCAN", "starting_structure": "a calculated one from the Alexandria database"}, "values": {"plasma_frequency_eV": 2.58, "rms_fermi_velocity_1e5_m_per_s": 3.09, "resistivity_times_mean_free_path_1e-16_ohm_m2": 25.1, "lowest_plasma_frequency_eV": 1.77, "highest_plasma_frequency_eV": 3.31, "resistivity_times_mean_free_path_along_best_axis_1e-16_ohm_m2": 17.6, "resistivity_times_mean_free_path_along_worst_axis_1e-16_ohm_m2": 45.3}, "ground_state": {"method": "r²SCAN", "program": "dft", "energy_above_hull_meV_per_atom": 59, "magnetic_order": "antiferromagnetic"}, "notes_on_the_results": {"notes": ["The plasma frequency is 3.31 eV along a, 2.42 along c and 1.77 along b, with a root mean square of 2.58. On their own k-mesh, these sums have 0.54 states per eV and atom at the Fermi level.", "The resistivity times λ is 17.6 × 10⁻¹⁶ Ω m² along a, 24.6 along c and 45.3 along b, with a harmonic mean of 25.1."]}, "run_times": {"this_property": ["r²SCAN single point with band energies, 5 runs (16 atoms, 288 k-points, spin-polarised): from 69 s (bands at 77 k-points) to 3.1 min (bands at 320 k-points) on 16 vCPUs (Intel Xeon), summing to 11 min.", "BoltzTraP2, band interpolation and Boltzmann transport, 3 runs (16 atoms): from 5 s (16 bands, 77 irreducible k-points) to 5 s (16 bands, 540 irreducible k-points) on 4 vCPUs (AMD EPYC), summing to 15 s.", "Together these used 3.1 vCPU-hours."]}}